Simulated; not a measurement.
{"formula": "Na2CeP2", "space_group": "P-3m1", "property": "effective masses", "method": {"name": "r²SCAN without spin–orbit coupling or phonons, as the bare bands' conductivity masses, averaged over each edge's carriers at 300 K", "program": "The DFT code and BoltzTraP2 26.3.1"}, "notes": ["A carrier's mass is the harmonic mean over directions.", "The distance to the next band is the least at one k-point, among the states within 0.1 eV of the edge.", "A density-of-states mass gives the effective density of states at 300 K, and can lie under the conductivity mass where a band isn't parabolic.", "Coordinates of k are in the reciprocal axes of the conventional cell.", "The remaining notes are on the crystal's structure and ground state.", "r²SCAN leaves the 4f electron of trivalent Ce at the Fermi level, which can make an insulator a metal. A partly filled 4f shell has several states in r²SCAN, and a calculation can end in one that is up to 0.1 eV per atom above the lowest."], "caution": "Some of these results are doubtful; see the notes after them.", "values": {"electron_mass_mₑ": 40, "electron_masses_by_direction_mₑ": {"in the ab plane": 41, "along c": 38}, "electron_density_of_states_mass_mₑ": 25, "effective_density_of_conduction_states_at_300_K_per_cm3": 3.1e+21, "conduction_bottom_at": "A", "distance_to_the_next_conduction_band_eV": 0.03, "hole_mass_mₑ": 1.8, "hole_masses_by_direction_mₑ": {"in the ab plane": 1.6, "along c": 2.4}, "hole_density_of_states_mass_mₑ": 8.5, "effective_density_of_valence_states_at_300_K_per_cm3": 6.2e+20, "valence_top_at": "near k = (0.14, 0.14, 0)", "distance_to_the_next_valence_band_eV": 0.0}, "structure": {"cell": {"a": 4.362, "c": 7.23}, "sites": [["Na", "2d", "1/3", "2/3", 0.3744], ["Ce", "1a", 0, 0, 0], ["P", "2d", "1/3", "2/3", 0.8016]], "relaxed_in": "r²SCAN", "starting_structure": "a calculated one from the Alexandria database"}, "ground_state": {"method": "r²SCAN", "program": "dft", "energy_above_hull_meV_per_atom": 43, "magnetic_order": "none"}, "notes_on_the_results": {"notes": ["HSE06 puts the conduction bottom at H, so the electrons' masses may differ from these.", "HSE06 puts the valence top at Γ, so the holes' masses may differ from these.", "The conduction band may be cerium's 4f, which r²SCAN misplaces.", "The remaining notes are on the crystal's structure and ground state.", "At its size, the gap in r²SCAN is typically 20 to 40% too narrow, by our tests, and can be under half the real one.", "Its Ce comes out tetravalent, with no moment, which is doubtful in a compound without N, O, F or Cl: in our tests Ce was trivalent in all 30 such compounds that had a gap and a measured structure, though most of their formulas ask for that. So the real crystal, if it exists, may have moments on Ce, and then a narrower gap or none, whatever the method's usual error."], "on_the_method": {"known_error": "We have no test on bands as narrow as its electrons', whose masses depend strongly on the functional, and whose real carriers often hop as small polarons."}}, "run_times": {"this_property": ["r²SCAN single point with band energies, 7 runs (5 atoms, 240 k-points): from 8 s (bands at 1 k-point) to 26 s (bands at 320 k-points) on 4 vCPUs (Intel Xeon), summing to 1.7 min.", "BoltzTraP2, band interpolation and Boltzmann transport (5 atoms, 10 bands, 610 irreducible k-points): 52 s on 4 vCPUs (AMD EPYC).", "Together these used 10 vCPU-minutes."]}}